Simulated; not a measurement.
{"formula": "Ba3CdPtO6", "space_group": "R-3c", "property": "relaxed structure and formation energy", "method": {"name": "r²SCAN", "program": "dft", "known_error": "On oxides and halides in our tests, it missed measured formation enthalpies by 0.07 eV per atom and volumes by 1% on average. Its competing phases and elements may have used any of our builds. Put on one zero, their energies agreed within 0.13 meV per atom in nine of ten, but about one magnetic run in fifty ended in another state."}, "notes": ["A learned potential took the relaxation's first steps, and DFT finished it. No distortion of lower symmetry was looked for, except any that an order of spins or orbitals brings, so the crystal may be unstable against one.", "The values with spin–orbit coupling rest on a further run, with no atom moved. All the others leave it out.", "The hull is built from a list of measured and predicted phases of these elements, in the same method. Most of those were relaxed by a learned potential and then loosely by DFT, which in a few left the potential's cell as it was.", "In our tests the cohesive energies of 22 transition metals missed by 0.4 eV per atom on average, and a compound carries its elements' errors in proportion.", "The formation energy is relative to bcc Ba, hcp Cd, fcc Pt and O₂ molecules.", "Our list of phases has no other structure of this formula, so none was compared.", "In our tests on compounds of Rh, Ir, Pd, Pt or Au with oxygen or a halogen, the gap in r²SCAN was typically 30 to 50% narrower than HSE06's, which may itself be too wide.", "With spin–orbit coupling a gap in r²SCAN is usually too narrow, so it needn't be nearer the real one than the gap without."], "structure": {"cell": {"a": 10.142, "c": 11.948}, "sites": [["Ba", "18e", 0.3609, 0, 0.25], ["Cd", "6a", 0, 0, 0.25], ["Pt", "6b", 0, 0, 0], ["O", "36f", 0.0164, 0.1668, 0.3937]], "relaxed_in": "r²SCAN", "before_relaxation": {"source": "a guess, made by putting other elements into another crystal's structure, and relaxing or resizing it with learned potentials", "space_group": "R-3c", "cell": {"a": 10.16, "c": 11.953}, "sites": [["Ba", "18e", 0.3603, 0, 0.25], ["Cd", "6a", 0, 0, 0.25], ["Pt", "6b", 0, 0, 0], ["O", "36f", 0.016, 0.1663, 0.3938]]}}, "values": {"formation_energy_eV_per_atom": -2.15, "energy_above_hull_meV_per_atom": 0, "cohesive_energy_eV_per_atom": 4.87, "band_gap_eV": 2.74, "gap_is_direct": false, "least_direct_gap_eV": 2.89, "density_g_per_cm3": 7.63, "volume_Å3_per_atom": 16.13, "magnetic_order": "none", "formation_energy_with_spin_orbit_eV_per_atom": -2.157, "band_gap_with_spin_orbit_eV": 2.64, "least_direct_gap_with_spin_orbit_eV": 2.74, "dimensions_of_bonding": 3, "is_polar": false, "nearest_neighbours_Å": {"Pt–O": 2.05, "Cd–O": 2.36, "Ba–O": 2.68}, "neighbours": {"Ba": "8 O at 2.68 to 2.85 Å", "Cd": "6 O at 2.36 Å [distorted CdO₆ trigonal prism]", "Pt": "6 O at 2.05 Å [PtO₆ octahedron, angles 86 to 94°]", "O": "1 Pt at 2.05 Å, 1 Cd at 2.36 Å (Pt–O–Cd 85°) and 4 Ba at 2.68 to 2.85 Å"}, "shortest_distances_of_other_pairs_Å": {"Cd–Pt": 2.99, "Ba–Pt": 3.4, "Ba–Cd": 3.66, "Ba–Ba": 3.81}, "lowest_mixture_of_other_formulas": [{"formula": "Ba5Pt2O9", "space_group": "P321", "share_of_atoms": 0.485, "formation_energy_eV_per_atom": -2.183, "structure_is_from": "the Materials Project"}, {"formula": "Ba4PtO6", "space_group": "R-3c", "share_of_atoms": 0.333, "formation_energy_eV_per_atom": -2.367, "structure_is_from": "the Materials Project"}, {"formula": "CdO", "space_group": "Fm-3m", "share_of_atoms": 0.182, "formation_energy_eV_per_atom": -1.257, "structure_is_from": "the Materials Project"}], "energy_above_that_mixture_meV_per_atom": -73}, "notes_on_the_results": {"notes": ["Through its 8 O, Ba shares faces with 4 Ba and 2 Pt, edges with 4 Ba and 3 Cd, and corners with 4 Ba, 2 Cd and 2 Pt. Through its 6 O, Cd shares faces with 2 Pt, edges with 9 Ba, and corners with 6 Ba. Through its 6 O, Pt shares faces with 6 Ba and 2 Cd, and corners with 6 Ba.", "The relaxed crystal is itself among the listed phases, one built by analogy with a form of Sr₃CdPtO₆.", "No moments survive from a start with parallel spins.", "The band gap is indirect, from the zone-boundary point k = (0.5, 0.5, 0) to Γ. The least direct gap lies at the zone-boundary point k = (0.5, 0.5, 0). Here k is in the reciprocal axes of the conventional cell."]}, "run_times": {"relaxation_and_ground_state": ["The learned potential PET-MAD, first guess at the structure, which DFT may not use (22 atoms): 10 s on 4 vCPUs (AMD EPYC).", "r²SCAN single point, 3 runs (22 atoms): from 18 s (3×3×3 k-mesh) to 23 s (32 k-points, spin-polarised) on 4 vCPUs (Intel Xeon), summing to 63 s.", "r²SCAN relaxation (22 atoms, 32 k-points, 5 steps): 10 s on 16 vCPUs (Intel Xeon).", "r²SCAN single point with band energies, 2 runs (22 atoms, 32 k-points): 10 s (bands at 25 k-points) and 11 s (bands at 42 k-points) on 16 vCPUs (Intel Xeon).", "r²SCAN single point with band energies (22 atoms, 32 k-points, bands at 15 k-points): 40 s on 4 vCPUs (Intel Xeon).", "r²SCAN+SOC single point with band energies, 2 runs (22 atoms, 3×3×3 k-mesh): 17 s (with a search for the band edges over many further k-points) and 25 s (bands at 10 k-points) on 16 vCPUs (Intel Xeon).", "Together these used 27 vCPU-minutes."]}}